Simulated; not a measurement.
{"formula": "Y2RuIn8", "space_group": "P4/mmm", "property": "Bader charges", "method": {"name": "r²SCAN, with Bader's analysis of the density", "program": "our DFT code", "known_error": "In our tests on over 100 crystals, our DFT code's and VASP's mean charges of an element differed by 0.01 e in the median, and by about 0.3 e at most, in perchlorates, where our DFT code's match a calculation with all the electrons."}, "notes": ["Sites are numbered by element in the order of the structure's list, and are given only where an element's atoms differ by 0.05 e or more.", "A Bader charge is not an oxidation state: in a salt it's usually smaller, and in an alloy it also counts how the atoms share the space.", "Our own script averages the atoms' charges, and gives any maximum of the density on a bond between two like atoms of a non-metal or metalloid to those atoms.", "Electrons between the atoms, as in an electride, count as an atom's unless the density has a maximum there."], "values": {"mean_charges_e": {"Y": 1.47, "Ru": -0.91, "In": -0.25}, "charges_of_unlike_sites_e": {"In1": -0.47, "In2": -0.56, "In3": 0.01}, "mean_basin_volumes_Å3": {"Y": 17.1, "Ru": 21.5, "In": 25.3}}, "structure": {"cell": {"a": 4.606, "c": 12.167}, "sites": [["Y", "2g", 0, 0, 0.308], ["Ru", "1a", 0, 0, 0], ["In", "2e", 0, 0.5, 0.5], ["In", "2h", 0.5, 0.5, 0.3079], ["In", "4i", 0, 0.5, 0.1215]], "relaxed_in": "r²SCAN", "starting_structure": "a calculated one from the Alexandria database"}, "ground_state": {"method": "r²SCAN", "program": "our DFT code", "energy_above_hull_meV_per_atom": 0, "magnetic_order": "none"}, "run_times": {"this_property": ["Our DFT code, r²SCAN single point with Bader charges (11 atoms, 324 k-points): 29 s on 4 vCPUs (AMD EPYC)."]}}